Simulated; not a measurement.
{"formula": "CuSb2Xe4F20", "space_group": "I-4", "property": "band gap and magnetic moments under pressure", "method": {"name": "r²SCAN+rVV10, from cells of slightly less and more volume with the shape and atoms relaxed, at 0 K", "program": "dft", "known_error": "In our tests of r²SCAN on nine mostly stiff crystals without moments, the gap's dE/d ln V was on average 1.0 eV from the measured one and its dE/dP 7 meV per GPa, though a soft crystal's error per GPa can be many times that, and those tests say nothing of a magnet's slopes."}, "notes": ["Its molecules, chains or layers are only weakly bound to one another, so the modulus, and any slope per GPa, is rough.", "The slopes leave out spin–orbit coupling, which can change them.", "The remaining notes are on the crystal's structure and ground state.", "Without a U, the gap in r²SCAN+rVV10 of a compound with moments on an open d shell can be several times too narrow.", "r²SCAN+rVV10 can choose the wrong magnetic order, or give one to a crystal that really has none."], "caution": "Some of these results are doubtful; see the notes after them.", "values": {"gap_slope_with_pressure_meV_per_GPa": -21.0, "gap_slope_with_log_volume_eV": 0.34, "least_direct_gap_slope_with_log_volume_eV": 0.36, "log_moment_slope_with_log_volume": null, "hydrostatic_bulk_modulus_GPa": 16.3}, "structure": {"cell": {"a": 10.731, "c": 8.249}, "sites": [["Cu", "2a", 0, 0, 0], ["Sb", "2b", 0, 0, 0.5], ["Sb", "2c", 0, 0.5, 0.25], ["Xe", "8g", 0.1553, 0.2727, 0.8675], ["F", "4e", 0, 0, 0.2676], ["F", "4f", 0, 0.5, 0.0196], ["F", "8g", 0.0265, 0.1757, 0.0161], ["F", "8g", 0.0512, 0.1683, 0.503], ["F", "8g", 0.1176, 0.6312, 0.2558], ["F", "8g", 0.1361, 0.768, 0.7755]], "relaxed_in": "r²SCAN+rVV10", "starting_structure": "a measured one from the Crystallography Open Database"}, "ground_state": {"method": "r²SCAN+rVV10", "program": "dft", "energy_above_hull_meV_per_atom": 0, "band_gap_eV": 1.45, "band_gap_with_spin_orbit_eV": 1.45, "magnetic_order": "ferromagnetic", "kind_of_order_is_decided_in_this_method": false}, "notes_on_the_results": {"notes": ["With 2% less and more volume (steps of 0.02 in ln V), and the shape and atoms relaxed, in the same magnetic order, the pressure changes by +0.35 and −0.30 GPa, which is a bulk modulus of 16.3 GPa. Each 1% of volume changes a by 0.42% and c by 0.15%.", "The r²SCAN+rVV10 gap changes by −7 meV when squeezed and by +7 meV when stretched, so dE/d ln V is 0.34 eV and dE/dP is −21.0 meV per GPa.", "The gap stays direct, so the least direct gap has nearly the same slope.", "The moments are too weak for a slope, at 0.041 μB per atom. From the squeezed cell to the stretched one, the integral of the spin density's size is 0.041, 0.041 and 0.041 μB per atom.", "A slope of under 1 eV in the volume is within the method's error, so even its sign is unsure.", "The remaining notes are on the crystal's structure and ground state.", "Its volume ends 7% smaller than in the measured structure from which it began. The calculation leaves out thermal and zero-point expansion.", "The magnetic order is undecided, since the lowest states are too close to rank with confidence. The spins lie 8.2 Å or more apart and hardly couple, so they would be paramagnetic at all but the lowest temperatures."]}, "run_times": {"this_property": ["r²SCAN+rVV10 relaxation in a fixed cell, 5 runs (27 atoms, 96 k-points, spin-polarised): from 44 s (1 step) to 1.9 min (5 steps) on 16 vCPUs (AMD EPYC), summing to 6.9 min.", "r²SCAN+rVV10 single point with band energies, 3 runs (27 atoms, 96 k-points, bands at 34 k-points, spin-polarised): 49 to 53 s each on 16 vCPUs (AMD EPYC), summing to 2.6 min.", "Together these used 2.5 vCPU-hours."]}}